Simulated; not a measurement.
{"formula": "La2W2O9", "space_group": "P-1", "property": "a calculation that gave no result", "of": {"calculation": "a core-hole calculation", "settings": {"element": "La", "functional": "hse06"}}, "method": {"name": "a core-hole calculation in HSE06, for the crystal as relaxed in r²SCAN", "program": "dft"}, "notes": ["The remaining notes are on the crystal's structure and ground state.", "In a wide-gap oxide of Ti, V, Nb, Ta, Mo or W, the gap in r²SCAN is typically 0 to 15% below the measured edge of absorption, by our tests."], "structure": {"cell": {"a": 7.048, "b": 7.292, "c": 7.304, "alpha": 70.42, "beta": 83.41, "gamma": 84.98}, "sites": [["La", "2i", 0.124, 0.4123, 0.2708], ["La", "2i", 0.3427, 0.8486, 0.742], ["W", "2i", 0.2219, 0.9385, 0.2711], ["W", "2i", 0.3435, 0.3543, 0.7971], ["O", "2i", 0.0091, 0.0955, 0.2288], ["O", "2i", 0.1581, 0.7459, 0.4909], ["O", "2i", 0.1545, 0.354, 0.65], ["O", "2i", 0.1818, 0.5282, 0.9038], ["O", "2i", 0.2275, 0.8181, 0.0887], ["O", "2i", 0.3127, 0.0899, 0.4166], ["O", "2i", 0.3564, 0.1973, 0.0544], ["O", "2i", 0.4786, 0.4649, 0.292], ["O", "2i", 0.4873, 0.1542, 0.7233]], "relaxed_in": "r²SCAN", "starting_structure": "a measured one from the Crystallography Open Database"}, "ground_state": {"method": "r²SCAN", "program": "dft", "energy_above_hull_meV_per_atom": 0, "magnetic_order": "none"}, "notes_on_the_results": {"notes": ["It was stopped before it finished."]}, "run_times": {"this_calculation": ["HSE06 single point (26 atoms, 16 k-points): 33 s on 16 vCPUs (AMD EPYC).", "r²SCAN DFPT permittivity and Born charges with their ground state (26 atoms, 36 k-points, further k-points of its own for the field's response): 4 s on one H100 GPU.", "pydefect, image-charge correction: 2 s on 4 vCPUs (Intel Xeon).", "HSE06 ΔSCF core-level binding energy from a ground state and a spin-polarised core-hole run, unfinished (52 atoms, 8 k-points): 6.0 h on 16 vCPUs (AMD EPYC).", "Together these used 96 vCPU-hours and 4 s of an H100."]}}